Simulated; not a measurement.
{"material": "amorphous Be₀.₅Lu₀.₅O₀.₇₆N₀.₃₃ on Si", "family": "amorphous insulators on silicon, germanium and other cubic channels", "design": {"channel": "Si", "host": "Be", "guest": "Lu", "share": 0.5, "nitrogen": 0.3}, "what": "one periodic stack of amorphous Be₀.₅Lu₀.₅O₀.₇₆N₀.₃₃ and Si(001), with two interfaces", "formula": "Be33Lu33N25O61Si88", "method": "A stack is periodic, with two abrupt interfaces on Si(001), and has no native oxide, interlayer, hydrogen or fixed charge. The insulator has just enough extra anions to take the electrons of the faces' cut bonds. The insulator was melted and quenched between the faces by the learned potential PET-MAD, with every mass set to 25 u, under restraints that keep the channel whole, its back bonds free of anions, the anions apart and the film unpolarised. Then r²SCAN relaxed it for up to about eight steps at one k-point, with the channel's inner planes held, and lined up the two sides by the potentials at their atoms. The insulator's edges are medians over 6 cells of the glass alone, which PET-MAD quenched and r²SCAN relaxed. They are from PBE0 with 1/ε∞ of exact exchange, in one snapshot of PET-MAD's zero-point and 300 K vibrations. The channel's edges are HSE06's at r²SCAN's lattice, with the valence edge raised as spin–orbit coupling raises r²SCAN's. The code is our DFT code, but for the channel's lattice and spin–orbit shift and the glass's ε∞, which are VASP's.", "check_against_measurements": {"summary": "This method failed its check, against internal photoemission from one group on 12 channels and photoemission from seven groups on silicon. Between channels, a change in the insulator's conduction edge over the channel's valence edge was 0.68 eV off (root mean square), where 0.5 was allowed and predicting no change gives 0.70. A change of insulator was 0.69 eV off for electrons, against 0.64, and 0.87 for holes, against 0.92. Without silica, both were about twice as far off as predicting no change. Against internal photoemission, the conduction edges of insulators other than silica lay 0.5 eV too low on silicon, on average, and 0.5 eV too high on germanium. Barriers for holes were 0.7 eV too high on average, and Al₂O₃'s and HfO₂'s on silicon 0.9 to 2.3 eV too high. Nine of the alloy channels weren't compared, SiGe among them. The channel's gap, which the barrier for electrons subtracts, is unchecked, as are the density, the permittivity and the bonds.", "properties": {}}, "caveats": ["The potential feels no long-range field, and it sets where the ions near the interface end up, and so the interface's dipole. Melting eight pairs again in r²SCAN moved their mean barriers by up to 0.7 eV, and the standard errors leave that out.", "A stack has a gap if r²SCAN gives it over 0.3 eV at its one k-point. The others are averaged in, and the mean is unsound if they are the majority.", "By our own rule, a cell is partly crystallised if its cations' strongest Bragg peak is over half a perfect crystal's. Glassy ones have 0.15 to 0.4 of it, and some lie between.", "The hybrid's gaps of these glasses can miss those of real films by about 2 eV either way. Silica's is 9.9 eV against a measured 8.9 (Afanas'ev and Stesmans, 2000)."], "against_photoemission": "This very pair wasn't compared. In the check's LaLuO₃ on Si, the insulator's conduction edge over the channel's valence edge is 0.12 eV below one group's measured value, and the barrier for holes is 0.21 eV above what follows from that group's gap of the insulator. In the check's Lu₂O₃ on Si, the insulator's conduction edge over the channel's valence edge is 0.32 eV below one group's measured value, and the barrier for holes is 0.57 eV above what follows from that group's gap of the insulator. Nitrogen moves the valence edge, and this design may miss by another amount.", "this_stack": {"electron_barrier_ev": 2.037, "hole_barrier_ev": 1.336, "r2scan_gap_at_one_k_point_ev": 0.365}, "mean_of_all_stacks": {"electron_barrier_ev": 1.691, "hole_barrier_ev": 1.682, "percent_with_a_gap": 50.0}, "partly_crystallised": false, "strongest_bragg_peak_of_the_cations": 0.13, "mean_atom_of_the_channel_faces": {"bonds_to_insulator_anions": 1.875, "bonds_to_insulator_cations": 0.062, "bonds_along_the_face": 0.0, "share_with_under_four_bonds": 0.188}, "largest_force_left_ev_angstrom": 0.123, "quench_ps": 14.1, "structure_from_learned_potential": {"lattice_angstrom": [[10.88, 0.0, 0.0], [0.0, 10.88, 0.0], [0.0, 0.0, 30.417]], "sites_fractional": [["Si", 0.9831, 0.9563, 0.4509], ["Si", 0.2605, 0.2875, 0.4522], ["Si", 0.014, 0.5224, 0.4416], ["Si", 0.2227, 0.7316, 0.4392], ["Si", 0.4222, 0.9527, 0.4572], ["Si", 0.8042, 0.3298, 0.4605], ["Si", 0.4705, 0.4916, 0.452], ["Si", 0.7678, 0.754, 0.4423], ["Si", 0.126, 0.3795, 0.4008], ["Si", 0.3622, 0.122, 0.4091], ["Si", 0.1138, 0.8719, 0.3971], ["Si", 0.3712, 0.62, 0.4], ["Si", 0.6315, 0.3862, 0.4111], ["Si", 0.8815, 0.1367, 0.4133], ["Si", 0.6068, 0.875, 0.4093], ["Si", 0.8786, 0.6279, 0.3954], ["Si", 0.9998, 0.2466, 0.36], ["Si", 0.2475, 0.0034, 0.3585], ["Si", 0.9984, 0.7501, 0.3524], ["Si", 0.2493, 0.4986, 0.3555], ["Si", 0.5037, 0.2475, 0.3642], ["Si", 0.7461, 0.0063, 0.3645], ["Si", 0.4994, 0.7491, 0.3586], ["Si", 0.7454, 0.4974, 0.358], ["Si", 0.125, 0.125, 0.313], ["Si", 0.375, 0.375, 0.313], ["Si", 0.125, 0.625, 0.313], ["Si", 0.375, 0.875, 0.313], ["Si", 0.625, 0.125, 0.313], ["Si", 0.875, 0.375, 0.313], ["Si", 0.625, 0.625, 0.313], ["Si", 0.875, 0.875, 0.313], ["Si", 0.0, 0.0, 0.2683], ["Si", 0.25, 0.25, 0.2683], ["Si", 0.0, 0.5, 0.2683], ["Si", 0.25, 0.75, 0.2683], ["Si", 0.5, 0.0, 0.2683], ["Si", 0.75, 0.25, 0.2683], ["Si", 0.5, 0.5, 0.2683], ["Si", 0.75, 0.75, 0.2683], ["Si", 0.125, 0.375, 0.2236], ["Si", 0.375, 0.125, 0.2236], ["Si", 0.125, 0.875, 0.2236], ["Si", 0.375, 0.625, 0.2236], ["Si", 0.625, 0.375, 0.2236], ["Si", 0.875, 0.125, 0.2236], ["Si", 0.625, 0.875, 0.2236], ["Si", 0.875, 0.625, 0.2236], ["Si", 0.0, 0.25, 0.1788], ["Si", 0.25, 0.0, 0.1788], ["Si", 0.0, 0.75, 0.1788], ["Si", 0.25, 0.5, 0.1788], ["Si", 0.5, 0.25, 0.1788], ["Si", 0.75, 0.0, 0.1788], ["Si", 0.5, 0.75, 0.1788], ["Si", 0.75, 0.5, 0.1788], ["Si", 0.125, 0.125, 0.1341], ["Si", 0.375, 0.375, 0.1341], ["Si", 0.125, 0.625, 0.1341], ["Si", 0.375, 0.875, 0.1341], ["Si", 0.625, 0.125, 0.1341], ["Si", 0.875, 0.375, 0.1341], ["Si", 0.625, 0.625, 0.1341], ["Si", 0.875, 0.875, 0.1341], ["Si", 0.0037, 0.9949, 0.0906], ["Si", 0.2544, 0.2475, 0.0894], ["Si", 0.9919, 0.5018, 0.0886], ["Si", 0.2611, 0.7447, 0.0888], ["Si", 0.4964, 0.998, 0.0896], ["Si", 0.754, 0.2519, 0.0865], ["Si", 0.505, 0.4942, 0.0873], ["Si", 0.7543, 0.746, 0.089], ["Si", 0.1162, 0.3667, 0.0486], ["Si", 0.3789, 0.124, 0.0422], ["Si", 0.1337, 0.8728, 0.0476], ["Si", 0.3844, 0.6179, 0.0413], ["Si", 0.6356, 0.3824, 0.0378], ["Si", 0.8784, 0.1125, 0.0447], ["Si", 0.6122, 0.858, 0.0479], ["Si", 0.8777, 0.6303, 0.0394], ["Si", 0.0236, 0.2197, 0.0011], ["Si", 0.2321, 0.0114, 0.9993], ["Si", 0.0396, 0.735, 0.9983], ["Si", 0.2201, 0.5095, 0.0063], ["Si", 0.5398, 0.2166, 0.9989], ["Si", 0.7314, 0.9891, 0.0069], ["Si", 0.5165, 0.7369, 0.9912], ["Si", 0.7393, 0.5329, 0.987], ["N", 0.8441, 0.6579, 0.8246], ["N", 0.3764, 0.3769, 0.4721], ["O", 0.9752, 0.2718, 0.9537], ["N", 0.9435, 0.3546, 0.873], ["O", 0.1111, 0.6702, 0.876], ["N", 0.6055, 0.632, 0.8613], ["N", 0.8853, 0.8741, 0.7713], ["O", 0.5772, 0.7887, 0.7804], ["Lu", 0.6593, 0.0497, 0.9117], ["O", 0.4346, 0.928, 0.621], ["Be", 0.3528, 0.0381, 0.8802], ["Be", 0.3904, 0.8712, 0.9337], ["O", 0.5069, 0.1428, 0.6411], ["Lu", 0.3969, 0.713, 0.7446], ["Lu", 0.6797, 0.6065, 0.7871], ["Lu", 0.3819, 0.1816, 0.5337], ["N", 0.3039, 0.8433, 0.4729], ["O", 0.2145, 0.5596, 0.7184], ["Be", 0.7811, 0.0435, 0.5939], ["Be", 0.2264, 0.9274, 0.7198], ["Be", 0.1082, 0.0723, 0.7944], ["N", 0.0767, 0.3976, 0.7846], ["Lu", 0.4363, 0.5043, 0.84], ["O", 0.8392, 0.2742, 0.8019], ["O", 0.2541, 0.0346, 0.6869], ["O", 0.3419, 0.8986, 0.749], ["O", 0.737, 0.9315, 0.6224], ["O", 0.3514, 0.7681, 0.8984], ["Be", 0.7527, 0.6646, 0.8665], ["N", 0.6704, 0.0224, 0.7058], ["O", 0.6927, 0.9466, 0.847], ["Be", 0.8964, 0.711, 0.7771], ["Be", 0.5843, 0.6749, 0.6888], ["Lu", 0.0132, 0.5455, 0.8359], ["Lu", 0.3838, 0.7231, 0.5354], ["Be", 0.821, 0.2851, 0.8548], ["N", 0.6402, 0.65, 0.9628], ["O", 0.4493, 0.5133, 0.9119], ["Lu", 0.8851, 0.8696, 0.8482], ["Lu", 0.6483, 0.2672, 0.5697], ["O", 0.1279, 0.1175, 0.9813], ["O", 0.8562, 0.869, 0.4619], ["O", 0.0435, 0.8175, 0.6277], ["O", 0.4352, 0.2997, 0.8498], ["O", 0.4002, 0.4441, 0.6703], ["O", 0.8275, 0.0159, 0.5445], ["Be", 0.1429, 0.6084, 0.517], ["Lu", 0.9826, 0.8621, 0.5578], ["N", 0.2597, 0.5546, 0.543], ["O", 0.2617, 0.1534, 0.8891], ["Be", 0.1921, 0.1341, 0.7264], ["O", 0.2868, 0.9435, 0.9573], ["O", 0.0895, 0.9323, 0.8156], ["Lu", 0.1433, 0.6427, 0.6085], ["Lu", 0.1954, 0.364, 0.5663], ["Lu", 0.0425, 0.6765, 0.7072], ["N", 0.7597, 0.9159, 0.9587], ["N", 0.189, 0.4398, 0.6318], ["Lu", 0.9485, 0.1623, 0.5203], ["O", 0.5034, 0.0761, 0.7848], ["Lu", 0.666, 0.757, 0.5987], ["Be", 0.7516, 0.3459, 0.7698], ["O", 0.0406, 0.0936, 0.7452], ["N", 0.7847, 0.1799, 0.613], ["O", 0.5517, 0.5917, 0.7286], ["Be", 0.9062, 0.3762, 0.925], ["O", 0.8138, 0.4617, 0.9488], ["N", 0.9138, 0.4388, 0.4759], ["Lu", 0.4818, 0.4069, 0.7338], ["O", 0.2698, 0.7604, 0.6494], ["O", 0.8242, 0.7582, 0.5602], ["N", 0.2667, 0.1228, 0.7756], ["O", 0.197, 0.2374, 0.4982], ["O", 0.06, 0.6986, 0.7839], ["Lu", 0.2391, 0.2855, 0.8209], ["O", 0.6432, 0.1061, 0.9886], ["Lu", 0.8527, 0.5819, 0.5341], ["Be", 0.503, 0.0474, 0.6024], ["Be", 0.9867, 0.3015, 0.8205], ["O", 0.0654, 0.177, 0.8291], ["O", 0.2647, 0.4278, 0.9641], ["Be", 0.3538, 0.0017, 0.7902], ["O", 0.8543, 0.6225, 0.7352], ["O", 0.5048, 0.2409, 0.9486], ["O", 0.4752, 0.979, 0.9047], ["Be", 0.1947, 0.9066, 0.5074], ["Lu", 0.2293, 0.9446, 0.6181], ["N", 0.2545, 0.1584, 0.5918], ["N", 0.4398, 0.3572, 0.5634], ["Be", 0.9683, 0.9649, 0.7289], ["O", 0.3321, 0.4287, 0.7774], ["Lu", 0.4785, 0.9906, 0.6903], ["N", 0.1183, 0.629, 0.4641], ["O", 0.0983, 0.8695, 0.7269], ["O", 0.3648, 0.6826, 0.8133], ["O", 0.4617, 0.688, 0.6019], ["Lu", 0.3231, 0.2494, 0.6539], ["O", 0.7641, 0.2666, 0.5081], ["O", 0.5792, 0.7917, 0.5331], ["O", 0.1798, 0.2627, 0.7037], ["O", 0.495, 0.7844, 0.6846], ["O", 0.7137, 0.2104, 0.8753], ["Lu", 0.5108, 0.818, 0.8493], ["Be", 0.1969, 0.4628, 0.7586], ["Be", 0.3924, 0.4649, 0.5233], ["O", 0.3455, 0.9514, 0.8382], ["O", 0.0401, 0.0283, 0.6064], ["Be", 0.566, 0.5936, 0.9121], ["Be", 0.9146, 0.2545, 0.615], ["Be", 0.6159, 0.6411, 0.5165], ["Lu", 0.9936, 0.282, 0.7276], ["N", 0.9834, 0.5716, 0.6504], ["Be", 0.4113, 0.7775, 0.6387], ["N", 0.6215, 0.4015, 0.7891], ["Lu", 0.6799, 0.2096, 0.673], ["Be", 0.1047, 0.1515, 0.5932], ["Be", 0.9881, 0.9394, 0.643], ["O", 0.9972, 0.8262, 0.9601], ["O", 0.4535, 0.2191, 0.7175], ["N", 0.1393, 0.6249, 0.9819], ["N", 0.4901, 0.5736, 0.4992], ["O", 0.9371, 0.9992, 0.9008], ["Lu", 0.6484, 0.962, 0.5135], ["Lu", 0.8084, 0.5011, 0.6744], ["O", 0.6727, 0.6346, 0.6541], ["Lu", 0.5116, 0.4965, 0.6107], ["O", 0.804, 0.7529, 0.9013], ["N", 0.554, 0.0892, 0.5546], ["N", 0.0611, 0.9757, 0.4989], ["Be", 0.9034, 0.9099, 0.9399], ["O", 0.7329, 0.6611, 0.4828], ["O", 0.6529, 0.3832, 0.6367], ["O", 0.9087, 0.9686, 0.6823], ["Be", 0.041, 0.8468, 0.7765], ["O", 0.2157, 0.8514, 0.5543], ["Be", 0.044, 0.4366, 0.6456], ["Be", 0.4042, 0.1554, 0.7583], ["Be", 0.2623, 0.489, 0.6742], ["Lu", 0.2508, 0.6013, 0.9187], ["Lu", 0.2169, 0.7943, 0.8398], ["Lu", 0.6922, 0.9444, 0.7707], ["Lu", 0.5889, 0.2262, 0.8226], ["Be", 0.7686, 0.9664, 0.6717], ["O", 0.6712, 0.5632, 0.5611], ["Lu", 0.0554, 0.1547, 0.8992], ["O", 0.7838, 0.3362, 0.7207], ["N", 0.0175, 0.2622, 0.575], ["O", 0.2483, 0.4484, 0.8688], ["O", 0.0356, 0.6537, 0.5476], ["Be", 0.7345, 0.7717, 0.9436], ["O", 0.9501, 0.3315, 0.6584], ["Lu", 0.3596, 0.3234, 0.9165]]}, "structure_after_r2scan": {"lattice_angstrom": [[10.88, 0.0, 0.0], [0.0, 10.88, 0.0], [0.0, 0.0, 30.417]], "sites_fractional": [["Si", 0.9841, 0.9569, 0.4511], ["Si", 0.2574, 0.2859, 0.4521], ["Si", 0.0143, 0.5271, 0.441], ["Si", 0.2246, 0.7357, 0.4398], ["Si", 0.4268, 0.9568, 0.4582], ["Si", 0.8025, 0.3354, 0.4607], ["Si", 0.4658, 0.4944, 0.4537], ["Si", 0.7639, 0.7583, 0.4422], ["Si", 0.1252, 0.38, 0.4004], ["Si", 0.3621, 0.1234, 0.4086], ["Si", 0.1145, 0.8757, 0.3964], ["Si", 0.3712, 0.6225, 0.3992], ["Si", 0.6289, 0.388, 0.4103], ["Si", 0.88, 0.1359, 0.4122], ["Si", 0.602, 0.8775, 0.4084], ["Si", 0.8752, 0.6321, 0.3952], ["Si", 0.9992, 0.2474, 0.3598], ["Si", 0.2496, 0.0048, 0.3583], ["Si", 0.9997, 0.7505, 0.3529], ["Si", 0.2497, 0.4986, 0.3558], ["Si", 0.5022, 0.2477, 0.3638], ["Si", 0.7445, 0.0053, 0.3643], ["Si", 0.5003, 0.7493, 0.3581], ["Si", 0.7462, 0.498, 0.3579], ["Si", 0.125, 0.125, 0.313], ["Si", 0.375, 0.375, 0.313], ["Si", 0.125, 0.625, 0.313], ["Si", 0.375, 0.875, 0.313], ["Si", 0.625, 0.125, 0.313], ["Si", 0.875, 0.375, 0.313], ["Si", 0.625, 0.625, 0.313], ["Si", 0.875, 0.875, 0.313], ["Si", 0.0, 0.0, 0.2683], ["Si", 0.25, 0.25, 0.2683], ["Si", 0.0, 0.5, 0.2683], ["Si", 0.25, 0.75, 0.2683], ["Si", 0.5, 0.0, 0.2683], ["Si", 0.75, 0.25, 0.2683], ["Si", 0.5, 0.5, 0.2683], ["Si", 0.75, 0.75, 0.2683], ["Si", 0.125, 0.375, 0.2236], ["Si", 0.375, 0.125, 0.2236], ["Si", 0.125, 0.875, 0.2236], ["Si", 0.375, 0.625, 0.2236], ["Si", 0.625, 0.375, 0.2236], ["Si", 0.875, 0.125, 0.2236], ["Si", 0.625, 0.875, 0.2236], ["Si", 0.875, 0.625, 0.2236], ["Si", 0.0, 0.25, 0.1788], ["Si", 0.25, 0.0, 0.1788], ["Si", 0.0, 0.75, 0.1788], ["Si", 0.25, 0.5, 0.1788], ["Si", 0.5, 0.25, 0.1788], ["Si", 0.75, 0.0, 0.1788], ["Si", 0.5, 0.75, 0.1788], ["Si", 0.75, 0.5, 0.1788], ["Si", 0.125, 0.125, 0.1341], ["Si", 0.375, 0.375, 0.1341], ["Si", 0.125, 0.625, 0.1341], ["Si", 0.375, 0.875, 0.1341], ["Si", 0.625, 0.125, 0.1341], ["Si", 0.875, 0.375, 0.1341], ["Si", 0.625, 0.625, 0.1341], ["Si", 0.875, 0.875, 0.1341], ["Si", 0.0036, 0.9953, 0.0907], ["Si", 0.254, 0.2488, 0.0895], ["Si", 0.9929, 0.5017, 0.0888], ["Si", 0.2599, 0.7467, 0.0893], ["Si", 0.4935, 0.0012, 0.0905], ["Si", 0.7548, 0.2512, 0.0868], ["Si", 0.5088, 0.4928, 0.0876], ["Si", 0.7564, 0.743, 0.0892], ["Si", 0.1162, 0.3674, 0.0481], ["Si", 0.3793, 0.1279, 0.0423], ["Si", 0.1347, 0.8754, 0.0478], ["Si", 0.3768, 0.6117, 0.0423], ["Si", 0.6383, 0.3815, 0.0379], ["Si", 0.8795, 0.114, 0.0444], ["Si", 0.6182, 0.8683, 0.0501], ["Si", 0.8824, 0.6318, 0.0389], ["Si", 0.025, 0.2199, 0.0005], ["Si", 0.2344, 0.0144, 0.0007], ["Si", 0.0416, 0.7413, 0.9983], ["Si", 0.2138, 0.5085, 0.0036], ["Si", 0.538, 0.221, 0.9992], ["Si", 0.7324, 0.996, 0.0057], ["Si", 0.5418, 0.7098, 0.0065], ["Si", 0.7469, 0.529, 0.9889], ["N", 0.8462, 0.6671, 0.8243], ["N", 0.3708, 0.3792, 0.4709], ["O", 0.976, 0.2736, 0.9535], ["N", 0.9448, 0.3609, 0.8728], ["O", 0.1137, 0.6825, 0.8747], ["N", 0.6052, 0.6434, 0.8604], ["N", 0.8909, 0.8844, 0.7716], ["O", 0.5957, 0.8037, 0.7803], ["Lu", 0.6603, 0.0564, 0.9101], ["O", 0.4345, 0.9361, 0.6211], ["Be", 0.3545, 0.0543, 0.8743], ["Be", 0.3762, 0.8955, 0.9244], ["O", 0.5046, 0.1518, 0.6415], ["Lu", 0.3689, 0.7111, 0.7347], ["Lu", 0.6802, 0.6217, 0.7849], ["Lu", 0.3804, 0.1903, 0.536], ["N", 0.3046, 0.8463, 0.4726], ["O", 0.2068, 0.5703, 0.7166], ["Be", 0.787, 0.0524, 0.5934], ["Be", 0.2268, 0.9416, 0.7198], ["Be", 0.1098, 0.0815, 0.7937], ["N", 0.0721, 0.4067, 0.7837], ["Lu", 0.4385, 0.5149, 0.8365], ["O", 0.8317, 0.2834, 0.8029], ["O", 0.2543, 0.0487, 0.6868], ["O", 0.3413, 0.9039, 0.748], ["O", 0.7459, 0.9371, 0.621], ["O", 0.3563, 0.7761, 0.8977], ["Be", 0.7537, 0.6709, 0.8661], ["N", 0.6723, 0.0308, 0.7045], ["O", 0.6957, 0.9543, 0.8484], ["Be", 0.8992, 0.7209, 0.7769], ["Be", 0.5843, 0.6875, 0.6902], ["Lu", 0.0153, 0.5536, 0.8357], ["Lu", 0.3823, 0.7321, 0.5367], ["Be", 0.8199, 0.2942, 0.8557], ["N", 0.6441, 0.6529, 0.9673], ["O", 0.4478, 0.5205, 0.9102], ["Lu", 0.889, 0.8732, 0.8484], ["Lu", 0.6518, 0.2748, 0.5704], ["O", 0.1302, 0.1185, 0.9816], ["O", 0.8591, 0.8684, 0.4606], ["O", 0.046, 0.8241, 0.6298], ["O", 0.4349, 0.3082, 0.8473], ["O", 0.395, 0.4526, 0.6706], ["O", 0.8324, 0.0276, 0.544], ["Be", 0.1417, 0.6152, 0.5171], ["Lu", 0.9799, 0.8713, 0.5586], ["N", 0.2586, 0.5629, 0.543], ["O", 0.2616, 0.1614, 0.8867], ["Be", 0.1933, 0.1474, 0.7263], ["O", 0.2946, 0.9405, 0.9608], ["O", 0.0945, 0.9416, 0.8149], ["Lu", 0.1445, 0.6507, 0.608], ["Lu", 0.1934, 0.372, 0.5672], ["Lu", 0.033, 0.6958, 0.7036], ["N", 0.759, 0.9218, 0.9579], ["N", 0.1849, 0.4487, 0.6312], ["Lu", 0.9598, 0.1705, 0.5181], ["O", 0.5082, 0.0854, 0.7852], ["Lu", 0.6651, 0.7643, 0.5989], ["Be", 0.7492, 0.3602, 0.7706], ["O", 0.0418, 0.1048, 0.7446], ["N", 0.7835, 0.1866, 0.6142], ["O", 0.5419, 0.6043, 0.7285], ["Be", 0.9086, 0.3786, 0.9247], ["O", 0.8156, 0.4642, 0.9485], ["N", 0.9126, 0.4434, 0.4741], ["Lu", 0.4803, 0.4159, 0.7337], ["O", 0.2726, 0.7679, 0.6535], ["O", 0.8209, 0.7679, 0.5579], ["N", 0.2689, 0.1304, 0.7747], ["O", 0.1891, 0.2369, 0.4972], ["O", 0.0635, 0.709, 0.7829], ["Lu", 0.2361, 0.2978, 0.819], ["O", 0.6408, 0.1101, 0.9881], ["Lu", 0.8501, 0.5905, 0.5344], ["Be", 0.501, 0.0563, 0.6034], ["Be", 0.9837, 0.3102, 0.8199], ["O", 0.0637, 0.1862, 0.8275], ["O", 0.2585, 0.4309, 0.961], ["Be", 0.3504, 0.0059, 0.7882], ["O", 0.853, 0.6363, 0.7342], ["O", 0.5015, 0.2504, 0.9495], ["O", 0.4702, 0.9939, 0.9024], ["Be", 0.1957, 0.9093, 0.508], ["Lu", 0.2295, 0.9542, 0.6191], ["N", 0.2527, 0.1633, 0.5922], ["N", 0.4347, 0.3663, 0.5641], ["Be", 0.9717, 0.9759, 0.7291], ["O", 0.3268, 0.4399, 0.7751], ["Lu", 0.4803, 0.9985, 0.6914], ["N", 0.1201, 0.632, 0.4631], ["O", 0.1003, 0.8823, 0.7265], ["O", 0.3698, 0.6914, 0.8069], ["O", 0.46, 0.6967, 0.6024], ["Lu", 0.3233, 0.2552, 0.6544], ["O", 0.7661, 0.2711, 0.508], ["O", 0.5772, 0.7974, 0.5328], ["O", 0.1804, 0.277, 0.7045], ["O", 0.4952, 0.7948, 0.6843], ["O", 0.7128, 0.2215, 0.877], ["Lu", 0.5175, 0.829, 0.8448], ["Be", 0.1908, 0.4716, 0.7567], ["Be", 0.3869, 0.4757, 0.5258], ["O", 0.3463, 0.9571, 0.8361], ["O", 0.04, 0.0348, 0.6071], ["Be", 0.5623, 0.5992, 0.9089], ["Be", 0.9135, 0.2604, 0.6153], ["Be", 0.6133, 0.6472, 0.5166], ["Lu", 0.9917, 0.2906, 0.7268], ["N", 0.9801, 0.5805, 0.649], ["Be", 0.4127, 0.7882, 0.6392], ["N", 0.6181, 0.417, 0.7893], ["Lu", 0.6775, 0.2195, 0.6741], ["Be", 0.1029, 0.158, 0.5939], ["Be", 0.9891, 0.947, 0.6436], ["O", 0.9966, 0.8329, 0.9607], ["O", 0.4568, 0.2268, 0.7183], ["N", 0.1401, 0.6304, 0.9812], ["N", 0.4868, 0.5786, 0.4995], ["O", 0.9385, 0.0064, 0.901], ["Lu", 0.6489, 0.9698, 0.516], ["Lu", 0.8059, 0.5098, 0.6743], ["O", 0.6718, 0.6452, 0.6552], ["Lu", 0.5091, 0.5045, 0.6117], ["O", 0.8052, 0.7533, 0.9024], ["N", 0.553, 0.0982, 0.5555], ["N", 0.0617, 0.9761, 0.4987], ["Be", 0.9047, 0.9181, 0.9399], ["O", 0.7296, 0.6639, 0.4821], ["O", 0.6525, 0.3932, 0.6366], ["O", 0.9101, 0.975, 0.6828], ["Be", 0.0436, 0.857, 0.776], ["O", 0.2172, 0.857, 0.5554], ["Be", 0.0397, 0.4457, 0.6445], ["Be", 0.4085, 0.1637, 0.7595], ["Be", 0.2562, 0.4939, 0.6741], ["Lu", 0.2498, 0.6092, 0.9168], ["Lu", 0.2203, 0.7977, 0.8349], ["Lu", 0.7015, 0.9596, 0.7706], ["Lu", 0.5932, 0.2384, 0.822], ["Be", 0.7718, 0.9765, 0.6704], ["O", 0.6695, 0.5717, 0.5612], ["Lu", 0.0555, 0.1622, 0.8973], ["O", 0.7813, 0.3486, 0.7216], ["N", 0.0156, 0.2675, 0.5746], ["O", 0.2468, 0.4586, 0.8665], ["O", 0.0346, 0.6629, 0.5466], ["Be", 0.7399, 0.7761, 0.9448], ["O", 0.9481, 0.3394, 0.6578], ["Lu", 0.3611, 0.3311, 0.9142]]}, "definitions": "The barrier for holes is the channel's valence edge less the insulator's, and that for electrons is the insulator's conduction edge less the channel's. By our own rule, the glass's valence edge passes over one filled level for every 20 anions, which in oxides usually puts it 0.2 to 0.7 eV under the highest, and with nitrogen can put it further. Its conduction edge passes over up to as many empty levels that are spread over fewer than ten atoms.", "run_times": ["r²SCAN and HSE06 on the channel's crystal in our DFT code (8 atoms): 26 s on 16 vCPUs (Intel Xeon).", "melt, quench and vibrations of the glass with PET-MAD, 6 runs (121 atoms): 2,492 to 4,053 s each on 4 vCPUs (AMD EPYC).", "r²SCAN relaxation of the glass in our DFT code, 6 runs (121 atoms): 238 to 1,007 s each on 16 vCPUs (AMD EPYC, Intel Xeon).", "levels of the glass in our DFT code, once with HSE06 and twice with dielectric-dependent PBE0, 6 runs (121 atoms): 530 to 794 s each on 16 vCPUs (AMD EPYC, Intel Xeon).", "melt and quench of the insulator on the channel with PET-MAD, 10 runs (240 atoms): 681 to 1,576 s each on 16 vCPUs (AMD EPYC, Intel Xeon).", "r²SCAN relaxation of the stack in our DFT code, 10 runs (240 atoms): 135 to 484 s each on 16 vCPUs (AMD EPYC, Intel Xeon)."]}